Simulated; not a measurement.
{"formula": "EuCd2As2", "space_group": "P-3m1", "property": "magnetic ground state among collinear orders", "method": {"name": "r²SCAN+rVV10", "program": "dft", "known_error": "On compounds whose moments are Eu's in our tests, it told rightly whether a magnet has a net moment or is an antiferromagnet in 40 of 65, gave a net moment to 25 of the 51 antiferromagnets, and gave moments to all 6 that have no magnetic order. Its competing phases and elements may have used one too. Put on one zero, their energies agreed within 0.13 meV per atom in nine of ten, but about one magnetic run in fifty ended in another state."}, "notes": ["The moments are spins alone, and a site's is that within a sphere whose radius is about 0.4 of its atom's shortest bond.", "The polarisation is averaged over about 0.1 eV.", "r²SCAN can make the volume of a compound of divalent Eu 5% too small."], "caution": "Some of these results are doubtful; see the notes after them.", "values": {"magnetic_order": "ferromagnetic", "kind_of_order_is_decided_in_this_method": false, "net_moment_μB_per_formula_unit": 6.99, "magnetisation_T": 0.66, "site_moments_μB": {"Eu": 6.85}, "spin_polarisation_at_fermi_level_percent": 61, "list_of_orders": [{"order": "parallel spins", "energy_meV_per_magnetic_atom": 0}, {"order": "spins opposed in none of the Eu–Eu pairs at 4.44 Å and all at 7.21 Å", "energy_meV_per_magnetic_atom": 2.2}, {"order": "spins opposed in 2/3 of the Eu–Eu pairs at 4.44 Å and all at 7.21 Å", "energy_meV_per_magnetic_atom": 10.7}, {"order": "spins opposed in 2/3 of the Eu–Eu pairs at 4.44 Å and half at 7.21 Å", "energy_meV_per_magnetic_atom": 10.8}]}, "measured": ["The measured magnetic order is antiferromagnetic, in an A-type pattern, k = (0, 0, 1/2), at 2.3 K, by resonant elastic x-ray scattering, on a single crystal (Rahn et al., arXiv:1803.07061, 2018).", "A real order can be non-collinear, or repeat over a longer distance than any of the few arrangements that are calculated.", "Measured: saturation moment per atom 1.4 μB (trigonal layered, 4 K, magnetometry).", "Measured: saturation moment per atom 1.42 μB (trigonal layered, in a saturating field, 2 K, SQUID magnetisation)."], "structure": {"cell": {"a": 4.44, "c": 7.215}, "sites": [["Eu", "1a", 0, 0, 0], ["Cd", "2d", "1/3", "2/3", 0.3651], ["As", "2d", "1/3", "2/3", 0.757]], "relaxed_in": "r²SCAN+rVV10", "starting_structure": "a calculated one from the Materials Project"}, "ground_state": {"method": "r²SCAN+rVV10", "program": "dft", "energy_above_hull_meV_per_atom": 0}, "notes_on_the_results": {"notes": ["By their coarse meshes of k-points, the list's energies can be several meV off.", "The magnetic order is undecided, since the lowest states are too close to rank with confidence. One of them has opposed spins and no net moment, and the values are for another.", "This is the lowest state found from five collinear starts. The list's distances and energies, per Eu, are from rougher runs with fewer k-points, on the structure relaxed from parallel spins. With the full k-points, and relaxed only where that promised a gain, the best other state lies 1.7 meV per Eu higher. The list leaves out further states, from +11.1 up.", "It isn't a half-metal: the minority spin has a gap of 0.90 eV, but the Fermi level lies 0.15 eV above it. r²SCAN puts europium's filled 4f states too high, which often closes a gap, and then makes its magnetic order and spin polarisation unreliable. In that functional the crystal's electrons nearly fill whole bands, so the real one may well be a semiconductor.", "r²SCAN+rVV10 can choose the wrong magnetic order in a metal."]}}